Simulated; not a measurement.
{"formula": "PdIn5S8", "space_group": "F-43m", "property": "relaxed structure and formation energy", "method": {"name": "r²SCAN", "program": "dft", "known_error": "On compounds other than oxides and halides in our tests, it missed measured formation enthalpies by 0.06 eV per atom and volumes by 1.6% on average. Its competing phases and elements may have used any of our builds. Put on one zero, their energies agreed within 0.13 meV per atom in nine of ten, but about one magnetic run in fifty ended in another state."}, "notes": ["A learned potential took the relaxation's first steps, and DFT finished it. No distortion of lower symmetry was looked for, except any that an order of spins or orbitals brings, so the crystal may be unstable against one.", "The hull is built from a list of measured and predicted phases of these elements, in the same method. Most of those were relaxed by a learned potential and then loosely by DFT, which in a few left the potential's cell as it was.", "In our tests the cohesive energies of 22 transition metals missed by 0.4 eV per atom on average, and a compound carries its elements' errors in proportion.", "The states at the Fermi level are averaged over about 0.1 eV.", "A label such as In1 counts that element's sites, in the structure's order.", "Our list of phases has no other structure of this formula, so none was compared.", "r²SCAN can give a metal moments that are too large, or that the real one lacks, and can choose the wrong order."], "values": {"formation_energy_eV_per_atom": -0.674, "energy_above_hull_meV_per_atom": 57, "cohesive_energy_eV_per_atom": 3.51, "band_gap_eV": 0.0, "states_at_fermi_level_per_eV_per_atom": 0.34, "unenhanced_sommerfeld_coefficient_mJ_per_K2_per_mol_of_atoms": 0.8, "density_g_per_cm3": 4.94, "volume_Å3_per_atom": 22.51, "magnetic_order": "ferromagnetic", "kind_of_order_is_decided_in_this_method": true, "net_moment_μB_per_formula_unit": 1.0, "dimensions_of_bonding": 3, "is_polar": false, "nearest_neighbours_Å": {"Pd–S": 2.41, "In–S": 2.51}, "neighbours": {"Pd": "4 S at 2.41 Å [PdS₄ tetrahedron]", "In1": "4 S at 2.51 Å [InS₄ tetrahedron]", "In2": "6 S (3 at 2.60 and 3 at 2.68 Å) [InS₆ octahedron, angles 83 to 93°]", "S1": "4 In (1 at 2.51 and 3 at 2.68 Å)", "S2": "1 Pd at 2.41 Å and 3 In at 2.60 Å"}, "shortest_distances_of_other_pairs_Å": {"In–In": 3.64}, "lowest_mixture_of_other_formulas": [{"formula": "In2S3", "space_group": "I4_1/amd", "share_of_atoms": 0.867, "formation_energy_eV_per_atom": -0.767, "structure_is_from": "the Materials Project"}, {"formula": "PdS", "space_group": "P4_2/m", "share_of_atoms": 0.102, "formation_energy_eV_per_atom": -0.467, "structure_is_from": "the Materials Project"}, {"formula": "Pd2In", "space_group": "Pnma", "share_of_atoms": 0.031, "formation_energy_eV_per_atom": -0.566, "structure_is_from": "the Materials Project"}], "energy_above_that_mixture_meV_per_atom": 57}, "structure": {"cell": {"a": 10.802}, "sites": [["Pd", "4a", 0, 0, 0], ["In", "4c", 0.25, 0.25, 0.25], ["In", "16e", 0.6308, 0.6308, 0.6308], ["S", "16e", 0.3839, 0.3839, 0.3839], ["S", "16e", 0.8712, 0.8712, 0.8712]], "relaxed_in": "r²SCAN", "before_relaxation": {"source": "a calculated one from the Alexandria database", "space_group": "F-43m", "cell": {"a": 10.889}, "sites": [["Pd", "4a", 0, 0, 0], ["In", "4c", 0.25, 0.25, 0.25], ["In", "16e", 0.631, 0.631, 0.631], ["S", "16e", 0.3842, 0.3842, 0.3842], ["S", "16e", 0.8718, 0.8718, 0.8718]]}}, "notes_on_the_results": {"notes": ["Through its 4 S, Pd shares corners with 12 In. Through its 4 S, In1 shares corners with 12 In (In–S–In 120°). Through its 6 S, In2 shares edges with 6 In, and corners with 3 Pd and 3 In (In–S–In 120°).", "The formation energy is relative to fcc Pd (ferromagnetic in r²SCAN, unlike the real metal; the moments lower that metal by about 10 meV per Pd atom), tetragonal In and orthorhombic S₈."]}, "run_times": {"relaxation_and_ground_state": ["The learned potential PET-MAD, first guess at the structure, which DFT may not use (14 atoms): 16 s on 4 vCPUs (AMD EPYC).", "r²SCAN single point, 10 runs (14 atoms): from 7 s (5×5×5 k-mesh, light settings) to 23 s (256 k-points, spin-polarised, light settings) on 4 vCPUs (AMD EPYC), summing to 2.4 min.", "r²SCAN single point, 7 runs (spin-polarised): from 12 s (14 atoms, 7×7×7 k-mesh) to 2.1 min (56 atoms, 128 k-points) on 16 vCPUs (AMD EPYC), summing to 4.7 min.", "r²SCAN relaxation, 3 runs (spin-polarised): from 13 s (14 atoms, 5×5×5 k-mesh, 5 steps) to 2.4 min (56 atoms, 49 k-points, 7 steps) on 16 vCPUs (AMD EPYC), summing to 3.2 min.", "r²SCAN single point with band energies (14 atoms, 8×8×8 k-mesh, bands at 47 k-points, spin-polarised): 24 s on 16 vCPUs (AMD EPYC).", "Together these used 2.4 vCPU-hours."]}}